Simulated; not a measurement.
{"formula": "Ba2Ta15O32", "space_group": "R-3", "property": "vacancy", "of": {"defect": "Ta vacancy", "site": ["Ta", "18f", 0.0233, 0.2147, 0.5324], "charge": 0}, "method": {"name": "r²SCAN supercell, relaxed in a fixed cell", "program": "dft", "known_error": "In 25 pure metals the vacancy's energy was 0.3 eV from the measured one on average and up to 1.1 eV off; no alloy or metallic compound was checked, and of magnetic compounds only two oxides, whose O vacancies were 0.3 and 0.9 eV too high."}, "notes": ["It is in a supercell of 147 atoms that repeats every 12.7 Å.", "In the compound the chemical potential of Ta is at most its element's, and wherever it is lower, the vacancy costs less by as much.", "An element's sites are numbered in the order in which the structure lists them.", "The values leave out spin–orbit coupling."], "values": {"formation_energy_with_its_atom_put_in_its_element_eV": 2.34, "the_same_with_no_atom_moved_eV": 5.05, "element_as": "bcc Ta (space group Im-3m)", "change_of_net_moment_muB": 0.0}, "structure": {"cell": {"a": 7.8, "c": 35.605}, "sites": [["Ba", "6c", 0, 0, 0.3603], ["Ta", "3a", 0, 0, 0], ["Ta", "6c", 0, 0, 0.1389], ["Ta", "18f", 0.0233, 0.2147, 0.5324], ["Ta", "18f", 0.0696, 0.4741, 0.401], ["O", "6c", 0, 0, 0.2377], ["O", "18f", 0.0104, 0.2146, 0.0317], ["O", "18f", 0.0297, 0.2352, 0.4314], ["O", "18f", 0.0589, 0.2337, 0.293], ["O", "18f", 0.06, 0.2364, 0.8958], ["O", "18f", 0.0724, 0.2381, 0.1668]], "relaxed_in": "r²SCAN", "starting_structure": "a measured one from the Crystallography Open Database"}, "ground_state": {"method": "r²SCAN", "program": "dft", "energy_above_hull_meV_per_atom": 0, "magnetic_order": "none"}, "notes_on_the_results": {"notes": ["Of the sites that DFT relaxed, the cheapest is Ta3.", "Relaxing moves the nearest atoms: 5 O by 0.04 to 0.29 Å outwards.", "A learned potential (PET-OMat) gave DFT its first guess, and found no other low minimum by pushing the atoms around this vacancy. From the undistorted crystal, DFT reached the same energy. Further sites were relaxed only with that potential, which puts Ta2, Ta4 and Ta1 higher, though it can misrank them.", "The remaining notes are on the crystal's structure and ground state.", "The ground state's Fermi level lies less than 0.1 eV above a gap of about 1.4 eV, with 1 electron between them for every 49 atoms."]}, "run_times": {"this_property": ["Choice of a supercell: 2 s on 16 vCPUs (AMD EPYC).", "The learned potential PET-OMat, relaxations of a supercell with a vacancy (146 atoms, 4 defect positions): 3.5 min on 16 vCPUs (AMD EPYC).", "r²SCAN relaxation in a fixed cell, 3 runs (8 k-points): from 2.6 min (146 atoms, 8 steps) to 4.5 min (146 atoms, 11 steps) on 16 vCPUs (AMD EPYC), summing to 9.7 min.", "r²SCAN single point, 7 runs: from 19 s (49 atoms, 24 k-points) to 5.2 min (146 atoms, 8 k-points, spin-polarised) on 16 vCPUs (AMD EPYC), summing to 20 min.", "r²SCAN single point (146 atoms, 100 k-points): 10 min on 32 vCPUs (AMD EPYC).", "Together these used 14 vCPU-hours.", "Its runs, timed or not, include those on the perfect crystal, but not any shared ones behind its element's energy."]}}